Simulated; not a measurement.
{"formula": "CsPdGaF6", "space_group": "P312", "property": "effective masses", "method": {"name": "r²SCAN without spin–orbit coupling or phonons, as the bare bands' conductivity masses, averaged over each edge's carriers at 300 K", "program": "The DFT code and BoltzTraP2 26.3.1"}, "notes": ["A carrier's mass is the harmonic mean over directions.", "The distance to the next band is the least at one k-point, among the states within 0.1 eV of the edge.", "The masses are averaged over magnetic domains.", "The moments are held in their order, which a real crystal may have lost at 300 K. Another order, even of nearly the same energy, can halve or double a heavy mass.", "Values are capped at 50 mₑ. A heavier mass is only rough, and the interpolation's noise can make it far too light.", "The remaining notes are on the crystal's structure and ground state.", "r²SCAN can choose the wrong magnetic order, or give one to a crystal that really has none."], "caution": "Some of these results are doubtful; see the notes after them.", "values": {"electron_mass_mₑ": "over 50", "electron_masses_by_direction_mₑ": {"in the ab plane": "over 50", "along c": "over 50"}, "electron_density_of_states_mass_mₑ": 22, "effective_density_of_conduction_states_at_300_K_per_cm3": 2.6e+21, "distance_to_the_next_conduction_band_of_its_spin_eV": 0.04, "hole_mass_mₑ": "over 50", "hole_masses_by_direction_mₑ": {"in the ab plane": 39, "along c": "over 50"}, "hole_density_of_states_mass_mₑ": 24, "effective_density_of_valence_states_at_300_K_per_cm3": 2.9e+21, "distance_to_the_next_valence_band_of_its_spin_eV": 0.05}, "structure": {"cell": {"a": 5.494, "c": 6.465}, "sites": [["Cs", "1a", 0, 0, 0], ["Pd", "1d", "1/3", "2/3", 0.5], ["Ga", "1f", "2/3", "1/3", 0.5], ["F", "6l", 0.3932, 0.0382, 0.6675]], "relaxed_in": "r²SCAN", "starting_structure": "a calculated one from the Alexandria database"}, "ground_state": {"method": "r²SCAN", "program": "dft", "energy_above_hull_meV_per_atom": 25, "magnetic_order": "antiferromagnetic"}, "notes_on_the_results": {"notes": ["Electrons: 51 mₑ in the ab plane and 580 along c, with a harmonic mean of 73. Their density-of-states mass, with all bands and valleys, is 22.1 mₑ. At the edge's own wavevector, the next band of its spin lies 0.07 eV higher. Among the states within 0.1 eV of the edge, that vertical distance falls to about 0.04 eV.", "Holes: 39.4 mₑ in the ab plane and 440 along c, with a harmonic mean of 57. Their density-of-states mass, with all bands and valleys, is 23.7 mₑ. At the edge's own wavevector, the next band of its spin lies 0.07 eV lower. Among the states within 0.1 eV of the edge, that vertical distance falls to about 0.05 eV.", "The gap of these bands, 2.44 eV, is well under HSE06's, 4.23, so their edges may be other states than the real ones, or have other shapes.", "The magnetic cell is twice as large as the crystal's primitive cell. That folds the bands, so the next band can be the same one, brought from another wavevector.", "The remaining notes are on the crystal's structure and ground state.", "Without a U, the gap in r²SCAN of a compound with moments on an open d shell can be several times too narrow."], "on_the_method": {"known_error": "We have no test on magnets or on bands as narrow as its electrons' and holes', whose masses depend strongly on the functional, and whose real carriers often hop as small polarons."}}, "run_times": {"this_property": ["r²SCAN single point with band energies, 5 runs (18 atoms, 144 k-points, spin-polarised): from 31 s (bands at 1 k-point) to 3.3 min (bands at 320 k-points) on 16 vCPUs (Intel Xeon), summing to 8.9 min.", "BoltzTraP2, band interpolation and Boltzmann transport (18 atoms, 14 bands, 56 irreducible k-points): 6 s on 4 vCPUs (Intel Xeon).", "Together these used 2.4 vCPU-hours."]}}